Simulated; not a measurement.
{"formula": "Cd3BeS4", "space_group": "P-43m", "property": "large polarons", "method": {"name": "r²SCAN, by Fröhlich's model and Feynman's solution of it, from the band masses, the Born charges and the vibrations at Γ", "program": "dft", "known_error": "In our tests on six simple semiconductors and halides, the electrons' coupling lay within 20% of the value that follows from measurements in five (listed by Devreese, arXiv:cond-mat/0004497) and was half of it in CuCl (whose measured phonon we took from memory), and holes, edges of d or f bands and compounds of Pb, Bi or Po weren't tested."}, "notes": ["Masses are in electron masses, at the polar phonons' energy from each band edge, and α is the Fröhlich coupling. The model leaves out short-range forces, which can trap a carrier whatever its α.", "Here k is in the reciprocal vectors of the cell that is given.", "The remaining notes are on the crystal's structure and ground state.", "The gap in r²SCAN is typically 20 to 30% too narrow, by our tests."], "values": {"electron_frohlich_coupling": 0.63, "electron_polaron_binding_meV": 25, "electron_polaron_mass_m_e": 0.23, "hole_frohlich_coupling": null, "hole_polaron_binding_meV": null, "hole_polaron_mass_m_e": null, "mean_longitudinal_polar_phonon_meV": 40}, "structure": {"cell": {"a": 5.616}, "sites": [["Cd", "3c", 0, 0.5, 0.5], ["Be", "1a", 0, 0, 0], ["S", "4e", 0.2216, 0.2216, 0.2216]], "relaxed_in": "r²SCAN", "starting_structure": "a calculated one from the Alexandria database"}, "ground_state": {"method": "r²SCAN", "program": "dft", "energy_above_hull_meV_per_atom": 51, "magnetic_order": "none"}, "notes_on_the_results": {"notes": ["ε∞ is 5.42 and ε₀ is 9.00, and 1/ε∞ − 1/ε₀, as a mean over directions, is 0.0733. The longitudinal polar modes that screen most lie between 30 and 61 meV.", "Electrons, at Γ: the conductivity mass is 0.21, and α uses ⟨√m⟩² = 0.21. Summed over the polar modes, α is 0.63, and with a mean phonon of 40 meV the length √(ħ/2mω) is 21.5 Å. The polaron is bound by 25.3 meV, and its mass is 0.23.", "Holes, at M: the conductivity mass is 1.1, and α uses ⟨√m⟩² = 1.2. Summed over the polar modes, α is 1.51, and with a mean phonon of 40 meV the length √(ħ/2mω) is 8.9 Å. The polaron is bound by 61.4 meV, and its mass is 1.5. None of these numbers for the holes counts as a value, since in r²SCAN another valley at a point near k = (0.08, 0.08, 0), or a flat stretch of the band, lies within 0.05 eV of their edge, and the model leaves that out."]}, "run_times": {"this_property": ["r²SCAN DFPT Γ-point phonons, permittivity and Born charges with their ground state (8 atoms, 5×5×5 k-mesh, further k-points of its own for the field's response): 24 s on 16 vCPUs (AMD EPYC).", "r²SCAN single point with band energies, 4 runs (8 atoms, 54 k-points): from 11 s to 14 s (both of those: bands at 9 k-points) on 4 vCPUs (Intel Xeon), summing to 53 s.", "Together these used 9.9 vCPU-minutes."]}}